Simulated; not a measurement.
{"fragment": "CH2CH2I", "formula": "C2H4I", "face": "Ir(111)", "about": "Part of a network of reactions for the thermal atomic layer deposition of Ir on itself. The slab was cut from the crystal at rev-vdW-DF2's lattice (a = 3.859 Å), and is 11.1 Å thick, with its lowest 67% of atoms held. In rev-vdW-DF2's tests of this slab with Cl, CO and an adatom, a finer k-mesh than the energies' moved an energy of adsorption by up to 0.02 eV (1.0%), a wider cell (where the site was the same) by 0.05 eV (2.3%), and more held layers by 0.06 eV (2.9%), where the percentages are of those energies' mean size.", "method": "Plane-wave PAW DFT. rev-vdW-DF2 made the structures and vibrations, from starts that learned potentials proposed, and r²SCAN+rVV10, optB88-vdW and RPBE are single points on those structures. optB88-vdW is close kin to rev-vdW-DF2, so their agreement shows little, and RPBE has no dispersion, so it binds large fragments too weakly. A star marks what is adsorbed. Each fragment is alone in its cell on a clean face, where a film that grows is crowded and rough. Energies are electronic, with no zero-point energy unless they say so. The slab is Ir96, with its lowest 64 atoms held, in a cell of 1.03 nm² by 27.5 Å, with a dipole correction. Its k-mesh is 2×2 shifted for structures and 3×3 shifted for energies, which are extrapolated from a Gaussian smearing of 0.2 eV. Each energy had a search for lower electronic states. rev-vdW-DF2's also tested for a magnet, and the other methods have spin only where it found one. Free molecules and solids were relaxed in rev-vdW-DF2 too, in cells and meshes of their own, and each method has one cutoff for them and the slab. Atoms count as bonded within 1.22 times the sum of their covalent radii plus 0.1 Å, and hollows of different stacking aren't told apart. Wavenumbers are with the slab held still, so by the reduced mass the stretch of a bond to one of its atoms is too low, by up to about half where that atom is much the lighter.", "search": "The learned potential PET-MAD relaxed 112 starts, which were made by docking it at random sites. It then tried 64 changes to the lowest. Another learned potential relaxed 144 more starts. DFT relaxed 3 of the proposed structures.", "known_errors": ["Against 9 binding energies of H, O and small molecules on Ru, Rh and Ir, derived from measurements, the mean absolute error was 0.33 eV (29% of the mean size) in rev-vdW-DF2, 0.49 (43%) in r²SCAN+rVV10, 0.33 (29%) in optB88-vdW and 0.29 (25%) in RPBE. In rev-vdW-DF2, all of them were too strong. RPBE's error is mostly that of NH₃ and two alkanes, which it binds too weakly or not at all. In rev-vdW-DF2, 7 differences between them of over 0.2 eV (0.61 on average) were 25% off, and 100% had the right sign. So rev-vdW-DF2 missed our pass mark (0.2 eV and 25%, with differences under 50% off and 85% right in sign). Trends between faces are barely tested. No measured case had a halogen, a precursor or a large ligand, or was on Mo or a compound.", "A random 75 early fragments were searched again, about three times as hard and from another seed. In rev-vdW-DF2 that found a state over 0.1 eV lower (3% of a mean formation energy) in 6 of them, by at most 0.8 eV. The larger ones among them had had about 50 to 65 starts on PET-MAD, where later ones have 112."], "first_starts_that_became_something_else_on_PET-MAD": {"C2H4* + I*": 5}, "formation_energy_eV": {"reaction": "2 CH4(g) + HI(g) → CH2CH2I* + 2.5 H2(g)", "rev-vdW-DF2": 0.41, "r²SCAN+rVV10": 0.33, "optB88-vdW": 0.4, "RPBE": 1.79, "range": "1.46 eV, 199% of their mean size (0.08 eV without RPBE)", "signs": "agree"}, "in_rev-vdW-DF2": {"bonded": "C to 1 Ir; I to 1 Ir", "bonds_to_the_slab_Å": {"C1–Ir(s)": [2.13], "I7–Ir(s)": [2.65]}, "own_bonds_Å": {"C1–H2": 1.11, "C1–H3": 1.1, "C1–C4": 1.5, "C4–H5": 1.1, "C4–H6": 1.1, "C4–I7": 2.21}, "bader_charge_e": 0.13, "bader_charges_e": {"C1": -0.11, "H2": 0.03, "H3": 0.01, "C4": -0.12, "H5": 0.04, "H6": 0.05, "I7": 0.22}, "work_function_eV": {"clean": 5.75, "with_it": 4.71}, "d_band_centre_of_the_bonded_atoms_when_clean_eV": -2.13, "largest_move_of_a_slab_atom_Å": 0.14, "wavenumbers_cm-1": "28 58 94 119 208 297 415 468 666 798 985 1008 1047 1133 1210 1368 1387 2894 2945 2966 3017", "poses_and_their_eV_above_it_on_the_structures_mesh": [["C to 1 Ir; I to 3 Ir", -0.01], ["C to 1 Ir; I to 1 Ir", 0.0]], "structure_Å": "C1 0.00 0.00 2.26; H2 0.98 0.46 2.50; H3 0.05 -1.05 2.59; C4 -1.01 0.76 3.06; H5 -0.90 0.64 4.15; H6 -1.11 1.82 2.79; I7 -3.06 -0.01 2.70; Ir(s) -0.17 0.03 0.14; Ir(s) -2.94 0.03 0.06"}, "run_times": ["a search for a fragment's poses with the learned potential PET-MAD (103 atoms): 486 s on 16 vCPUs (AMD EPYC).", "relaxations with a learned potential, and not DFT (103 atoms): 19 s on one shared H100.", "rev-vdW-DF2 relaxation of a slab, 4 runs (96 to 103 atoms): 58 to 184 s each on 16 vCPUs (AMD EPYC).", "rev-vdW-DF2 single point on a slab, with a search for lower electronic states, 4 runs (96 to 103 atoms): 30 to 719 s each on 16 vCPUs (AMD EPYC).", "r²SCAN+rVV10 single point on a slab, with a search for lower electronic states, 2 runs (96 to 103 atoms): 206 to 379 s each on 16 vCPUs (AMD EPYC).", "optB88-vdW single point on a slab, with a search for lower electronic states, 2 runs (96 to 103 atoms): 52 to 109 s each on 16 vCPUs (AMD EPYC).", "RPBE single point on a slab, with a search for lower electronic states, 2 runs (96 to 103 atoms): 39 to 79 s each on 16 vCPUs (AMD EPYC).", "rev-vdW-DF2 force constants of an adsorbate by finite differences in the DFT code, 2 runs (103 atoms): 567 to 851 s each on 16 vCPUs (AMD EPYC)."]}